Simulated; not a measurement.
{"formula": "Ca2HfSe4", "space_group": "Pbam", "property": "band gap", "method": {"name": "HSE06, without phonons or spin–orbit coupling, but for the values that name the coupling", "program": "dft", "known_error": "In our tests on 150 semiconductors to which it gave 1 to 4 eV, HSE06 missed the measured gap by 0.3 eV on average, and was up to about 1 eV too narrow in ionic ones."}, "notes": ["The change that spin–orbit coupling makes to the gap is from HSE06 made self-consistent with it.", "In our tests on 16 gaps under 4 eV, HSE06 with the coupling was 0.2 eV narrower than measured on average, and it can be 1 eV narrower in an ionic crystal."], "structure": {"cell": {"a": 7.296, "b": 12.196, "c": 4.007}, "sites": [["Ca", "4g", 0.0981, 0.3173, 0], ["Hf", "2b", 0, 0, 0.5], ["Se", "4g", 0.239, 0.0463, 0], ["Se", "4h", 0.1182, 0.7955, 0.5]], "relaxed_in": "r²SCAN+rVV10", "starting_structure": "a calculated one from the Alexandria database"}, "values": {"band_gap_eV": 1.75, "gap_type": "direct", "valence_top_at": "Γ", "conduction_bottom_at": "Γ", "least_direct_gap_eV": 1.75, "band_gap_with_spin_orbit_eV": 1.67, "least_direct_gap_with_spin_orbit_eV": 1.67}, "ground_state": {"method": "r²SCAN+rVV10", "program": "dft", "energy_above_hull_meV_per_atom": 53, "band_gap_eV": 1.3, "band_gap_with_spin_orbit_eV": 1.23, "magnetic_order": "none"}, "run_times": {"this_property": ["HSE06 single point, 2 runs (14 atoms): 21 s (18 k-points) and 34 s (48 k-points) on 16 vCPUs (AMD EPYC).", "HSE06+SOC single point (14 atoms, 18 k-points): 2.8 min on 16 vCPUs (AMD EPYC).", "Together these used 59 vCPU-minutes."]}}